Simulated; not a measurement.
{"formula": "Sc3PdN", "space_group": "Pm-3m", "property": "electric field gradients and quadrupole couplings", "method": {"name": "r²SCAN", "program": "dft", "known_error": "In our tests on 74 crystals, none a known magnet or with a U, 83 quadrupole couplings lay typically 10% from the measured ones, but small ones can be far off, and in four salts with nearly degenerate d orbitals Fe's Mössbauer splittings were mostly 1.6 to 3 times too large."}, "notes": ["The gradients are for atoms at rest. Vzz is the tensor's principal value of largest size. A coupling is the size of eQVzz/h, for the isotope's tabulated quadrupole moment Q (Stone, IAEA, INDC(NDS)-0833, 2021).", "The gradients are those of the magnetic state, whose order, uneven filling of the orbitals or slight distortion can give a site a gradient or an asymmetry that the structure's symmetry forbids. Where it makes a site's atoms differ, the largest is given. An NQR line leaves out the hyperfine field of that order, which would split it."], "caution": "The crystal's structure or ground state is in some doubt; see the notes after the results.", "values": {"sites": {"Sc": {"Vzz_1e21_V_per_m2": -7.45, "asymmetry": 0.0, "Vzz_axis": "along ⟨100⟩ (towards a neighbouring N)", "isotope": "45Sc", "quadrupole_coupling_size_MHz": 39.6, "highest_NQR_line_MHz": 8.49}, "Pd": {"Vzz_1e21_V_per_m2": 0.0}, "N": {"Vzz_1e21_V_per_m2": 0.0}}}, "structure": {"cell": {"a": 4.373}, "sites": [["Sc", "3c", 0, 0.5, 0.5], ["Pd", "1a", 0, 0, 0], ["N", "1b", 0.5, 0.5, 0.5]], "relaxed_in": "r²SCAN", "starting_structure": "a calculated one from the Alexandria database"}, "ground_state": {"method": "r²SCAN", "program": "dft", "energy_above_hull_meV_per_atom": 86, "magnetic_order": "ferromagnetic"}, "notes_on_the_results": {"notes": ["Among the atoms of Sc, Vzz lies along 3 different directions.", "The remaining notes are on the crystal's structure and ground state.", "DFT often gives a metal weak moments that the real one lacks, so this one's may not be real."]}, "run_times": {"this_property": ["r²SCAN single point with electric field gradients, 2 runs (5 atoms, spin-polarised): 40 s (2,916 k-points) and 80 s (4,394 k-points) on 4 vCPUs (Intel Xeon)."]}}